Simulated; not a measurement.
{"formula": "PdGa", "space_group": "P2_13", "property": "the elastic constants, and the bulk, shear and Young's moduli, in a hybrid", "method": {"name": "small strains in a hybrid, starting from the crystal as relaxed in r²SCANh", "program": "dft", "run_in": "r²SCANh", "as_run": ["The DFT code strained the relaxed crystal in r²SCANh. Its stresses are corrected for a coarse k-mesh by runs of r²SCAN. r²SCAN has next to no gap there, so that correction is rough. With unscreened exchange a metal's shear constants may be further off."], "in_general": "The crystal is strained slightly along each independent direction, in the hybrid that relaxed it and its own magnetic order. Each cell's atoms are relaxed on a coarse k-mesh, and r²SCAN's change of stress on a fine one corrects for that, except in a magnetic or correlated insulator, or where a strain nearly closes r²SCAN's gap. The moduli are Hill's means at 0 K. The DFT code relaxes the crystal and each strained cell's atoms, and gives the stresses. Our own scripts combine them and fit the constants."}, "caution": "Some of these results are doubtful; see the notes after them.", "structure": {"cell": {"a": 4.892}, "sites": [["Pd", "4a", 0.3584, 0.3584, 0.3584], ["Ga", "4a", 0.6573, 0.6573, 0.6573]], "relaxed_in": "r²SCANh", "starting_structure": "a measured one from the Crystallography Open Database"}, "values": {"bulk_modulus_in_GPa": 152, "shear_modulus_in_GPa": 57, "Young's_modulus_in_GPa": 153}, "notes_on_the_results": {"notes": ["The DFT code strained the relaxed crystal in r²SCANh. Its stresses are corrected for a coarse k-mesh by runs of r²SCAN. r²SCAN has next to no gap there, so that correction is rough. With unscreened exchange a metal's shear constants may be further off.", "Elastic constants in GPa (atoms relaxed under strains of about 2%): C₁₁ = 235, C₁₂ = 111, C₄₄ = 54.2.", "A polycrystal, by Hill's mean: bulk modulus 152 GPa, shear modulus 57.2 GPa, Young's modulus 153 GPa, Poisson's ratio 0.33.", "With 128 k-points on the coarse mesh in place of 125, the bulk and shear moduli are 153 and 60.6 GPa, and single strains' stiffnesses move by up to 8%.", "Held at the hybrid's lattice and not its own, and with its atoms relaxed, r²SCAN gives a bulk modulus of 155 GPa and a shear modulus of 58.2 GPa."], "on_the_method": {"caveats": ["With 128 k-points on the coarse mesh in place of 125, the bulk and shear moduli are 153 and 60.6 GPa, and single strains' stiffnesses move by up to 8%."]}}, "run_times": {"this_calculation": ["r²SCAN relaxation in a fixed cell for the elastic constants, 3 runs (8 atoms, 14×14×14 k-mesh): from 59 s (3 steps) to 3.9 min (4 steps) on 16 vCPUs, summing to 7.8 min.", "r²SCANh relaxation in a fixed cell for the elastic constants, 2 runs (8 atoms, 5×5×5 k-mesh, 3 steps): 3.0 min each on 16 vCPUs (AMD EPYC).", "r²SCAN single point for the elastic constants, 4 runs (8 atoms): from 9 s (5×5×5 k-mesh) to 11 s (128 k-points) on 4 vCPUs (AMD EPYC), summing to 39 s.", "r²SCAN single point for the elastic constants, 2 runs (8 atoms, 14×14×14 k-mesh): 41 to 90 s each on 16 vCPUs.", "r²SCANh single point for the elastic constants, 2 runs (8 atoms, 128 k-points): 85 s to 1.8 min each on 16 vCPUs.", "Together these used 5.2 vCPU-hours."]}}